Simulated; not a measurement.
{"formula": "Li5RuO6", "space_group": "C2/m", "property": "Bader charges", "method": {"name": "r²SCAN, with Bader's analysis of the density", "program": "our DFT code", "known_error": "In our tests on over 100 crystals, our DFT code's and VASP's mean charges of an element differed by 0.01 e in the median, and by about 0.3 e at most, in perchlorates, where our DFT code's match a calculation with all the electrons."}, "notes": ["Sites are numbered by element in the order of the structure's list, and are given only where an element's atoms differ by 0.05 e or more.", "A Bader charge is not an oxidation state: in a salt it's usually smaller, and in an alloy it also counts how the atoms share the space.", "Our own script averages the atoms' charges, and gives any maximum of the density on a bond between two like atoms of a non-metal or metalloid to those atoms.", "Electrons between the atoms, as in an electride, count as an atom's unless the density has a maximum there.", "The remaining notes are on the crystal's structure and ground state.", "Without a U, r²SCAN can turn an insulating oxide or halide with moments into a metal.", "r²SCAN can give a metal moments that are too large, or that the real one lacks, and can choose the wrong order."], "caution": "The crystal's structure or ground state is in some doubt; see the notes after the results.", "values": {"mean_charges_e": {"Li": 0.9, "Ru": 2.35, "O": -1.14}, "charges_of_unlike_sites_e": {"O1": -1.1, "O2": -1.16}, "mean_basin_volumes_Å3": {"Li": 2.8, "Ru": 8.7, "O": 13.0}}, "structure": {"cell": {"a": 4.99, "b": 8.645, "c": 4.954, "beta": 109.77}, "sites": [["Li", "2a", 0, 0, 0], ["Li", "4g", 0, 0.3221, 0], ["Li", "4h", 0, 0.1681, 0.5], ["Ru", "2d", 0, 0.5, 0.5], ["O", "4i", 0.2708, 0, 0.7302], ["O", "8j", 0.2335, 0.345, 0.7359]], "relaxed_in": "r²SCAN", "starting_structure": "a calculated one from the Open Quantum Materials Database"}, "ground_state": {"method": "r²SCAN", "program": "our DFT code", "energy_above_hull_meV_per_atom": 11, "magnetic_order": "ferromagnetic"}, "notes_on_the_results": {"notes": ["The remaining notes are on the crystal's structure and ground state.", "The ground state leaves out spin–orbit coupling, which is strong on Ru, and can change or remove the moments, and with them the order and any gap."]}, "run_times": {"this_property": ["Our DFT code, r²SCAN single point with Bader charges (12 atoms, 960 k-points, spin-polarised): 41 s on 16 vCPUs (Intel Xeon)."]}}